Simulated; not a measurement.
{"formula": "ErCdNpO6", "space_group": "P4_2nm", "property": "effective masses", "method": {"name": "r²SCAN without spin–orbit coupling or phonons, as the bare bands' conductivity masses, averaged over each edge's carriers at 300 K", "program": "Our DFT code and BoltzTraP2 26.3.1"}, "notes": ["A carrier's mass is the harmonic mean over directions.", "The distance to the next band is the least at one k-point, among the states within 0.1 eV of the edge.", "A density-of-states mass gives the effective density of states at 300 K, and can lie under the conductivity mass where a band isn't parabolic.", "Real 4f levels, which are left out, can lie within the gap, and then take the place of a band edge.", "Values are capped at 50 mₑ. A heavier mass is only rough, and the interpolation's noise can make it far too light.", "In reality an actinide's 5f bands are much changed by spin–orbit coupling and by correlation, which are left out, so the figures for any edge that is made of them are only a rough guide.", "Coordinates of k are in the reciprocal axes of the conventional cell.", "The remaining notes are on the crystal's structure and ground state.", "Er is calculated as trivalent, with its 4f electrons held in the core, so their moment and levels are left out. Its PAW file is pslibrary's, regenerated with an added f projector that was set by agreement with VASP.", "Where empty 5f levels set the gap, that in r²SCAN can be far narrower than a hybrid functional's, and we haven't tested it against measurement.", "With spin–orbit coupling a gap in r²SCAN is usually too narrow, so it needn't be nearer the real one than the gap without.", "The ground state's values with spin–orbit coupling are our DFT code's without it, plus the changes that VASP finds in r²SCAN, since our DFT code can't add it with our PAW files that hold 4f electrons in the core."], "caution": "Some of these results are doubtful; see the notes after them.", "values": {"electron_mass_mₑ": "over 50", "electron_masses_by_direction_mₑ": {"in the ab plane": "over 50", "along c": "over 50"}, "electron_density_of_states_mass_mₑ": 40, "effective_density_of_conduction_states_at_300_K_per_cm3": 6.4e+21, "conduction_bottom_at": "A", "distance_to_the_next_conduction_band_eV": 0.0, "hole_mass_mₑ": 4.1, "hole_masses_by_direction_mₑ": {"in the ab plane": 4.0, "along c": 4.3}, "hole_density_of_states_mass_mₑ": 7.0, "effective_density_of_valence_states_at_300_K_per_cm3": 4.6e+20, "valence_top_at": "near k = (0.17, 0, 0)", "distance_to_the_next_valence_band_eV": 0.0}, "structure": {"cell": {"a": 5.021, "c": 10.137}, "sites": [["Er", "2a", 0, 0, 0], ["Cd", "2a", 0, 0, 0.3306], ["Np", "2a", 0, 0, 0.6649], ["O", "4c", 0.1817, 0.1817, 0.8187], ["O", "4c", 0.1909, 0.1909, 0.5168], ["O", "4c", 0.2173, 0.2173, 0.1609]], "relaxed_in": "r²SCAN", "starting_structure": "a calculated one from the Alexandria database"}, "ground_state": {"method": "r²SCAN", "program": "our DFT code", "energy_above_hull_meV_per_atom": 61, "magnetic_order_without_4f_moments": "none"}, "notes_on_the_results": {"notes": ["Electrons, whose edge lies at A: 85 mₑ in the ab plane and over 20000 along c, with a harmonic mean of 130. Their density-of-states mass, with all bands and valleys, is 40.2 mₑ. Two bands meet at the edge, to within 5 meV.", "HSE06 puts the conduction bottom at M, so the electrons' masses may differ from these.", "The gap of these bands, 1.27 eV, is well under HSE06's with spin–orbit coupling, 2.52, so their edges may be other states than the real ones, or have other shapes.", "The remaining notes are on the crystal's structure and ground state.", "The ground state's band edges weren't searched for again with spin–orbit coupling, so its gap with that may be too wide."], "on_the_method": {"known_error": "We have no test on bands as narrow as its electrons' and holes', whose masses depend strongly on the functional, and whose real carriers often hop as small polarons."}}, "run_times": {"this_property": ["Our DFT code, r²SCAN single point with band energies, 2 runs (18 atoms, 75 k-points): 10 s (bands at 2 k-points) and 19 s (bands at 30 k-points) on 4 vCPUs (AMD EPYC).", "Our DFT code, r²SCAN single point with band energies, 4 runs (18 atoms, 75 k-points): from 9 s (bands at 46 k-points) to 64 s (bands at 320 k-points) on 16 vCPUs, summing to 2.2 min.", "BoltzTraP2, band interpolation and Boltzmann transport (18 atoms, 10 bands, 175 irreducible k-points): 7 s on 4 vCPUs (Intel Xeon).", "Together these used 37 vCPU-minutes."]}}